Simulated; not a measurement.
{"title": "Electromigration: the electrons' wind on Re as it jumps into a vacancy of Re2Al", "method": "Plane-wave PAW DFT, at 570 eV with a Fermi–Dirac smearing of 0.1 eV and no spin–orbit coupling, in a cell of 108 sites at the cold lattice. r²SCAN relaxed this named jump's ends, from shaken starts, and its path, by a nudged elastic band of five images that also tried three routes to the side, and searched its start and top for lower electronic states. Other routes through the crystal weren't searched here. On a spline through that band, and with no further relaxation, 11 images (half of them by symmetry) gave self-consistent Hamiltonians on 4×4×4 k-points, which the program projected on s, p and d orbitals on 2×2×2. The highest energy is that of a parabola through the top three. The wind is from our own script, and not from that program. It sets each Hamiltonian into the infinite crystal, solves for the scattered waves at the Fermi level (broadened by 0.06 eV) to all orders, fills them as a current would with one relaxation time for all, and sums their work on the atom and its yielding neighbours. Between images it interpolates the Hamiltonians by a cubic, and takes more points of that wherever the force peaks. PBEsol, RPBE and LAK take the same path, scaled to each one's own volume of the crystal, and start from the same spin state. This is a jump in the bulk, whereas atoms in a thin line mostly move along its boundaries and faces. LAK's energies aren't given.", "our tests": "From cells of 64 sites to ones of 108 or 125, r²SCAN's K changed by 1 to 11% for the own atoms of Al, Cu and Mo, by 9 µΩ·cm (over half of a value near zero) for Rh's, and by 40% for Ni in NiAl. From about 100 sites to twice as many, it changed by 7% for that jump and by 4% for one of Al in CuAl2. Twice as many images changed it by 2% or less for Mn in Cu and Nb in Al3Nb, by 3 and 12 µΩ·cm (17% and nearly all, of values near zero) for Ir in IrAl and Rh in RhSi, and by 6 to 48% for Co in Cu, Rh, Ir, W and Co2Si, whose electronic state seems to switch on the way. A band of 11 images changed it by at most 5% in five crooked jumps, and twice the broadening raised Mo's by 11%. On unrelaxed jumps in PBEsol, a rough second route through the program's own linear response gave the force at the top within about 15% in Cu and Al and 35% in Mo. The single relaxation time is untested, and matters most where electrons and holes nearly cancel.", "lab check": "This method missed its lab check. Against 14 firmly measured effective charges times resistivities, nearly all in noble or simple metals, the main method had the wrong sign in 1 (sodium, whose cold cell distorted), and erred by a factor of 1.7 on average, with a wrong sign counted as tenfold. Against 14 less certain ones it had the wrong sign in 4, and the factor was 3.3. In transition metals its sign was wrong in 3 of 4. Most measurements include the direct force, and laboratories differ severalfold. We found none for Ru, Mo, Rh, Ir, W or a compound.", "host": {"formula": "Re2Al", "structure": "C11b", "space group": "I4/mmm (139)", "a, b and c in r²SCAN, Å": [2.985, 2.985, 9.565]}, "jump": {"sites": "from the Re site to another", "length, Å": 2.98, "in units of a, b and c": [-1.0, 0.0, 0.0], "its path, in r²SCAN": "With its copies this jump leads only within layers."}, "result": {"about": "K is the current's work over the whole jump, divided by the jump's length, the charge e and the current density. It's negative where the atom is pushed along the electrons' flow, towards the anode, and K over the metal's resistivity is the wind's part of this jump's effective charge Z*. The field's direct force isn't in it. An element's measured Z* combines all the jumps that carry it through the crystal, and a solute's also has the flow of vacancies around it.", "the wind's coefficient K, in µΩ·cm, for a current along the jump": {"r²SCAN": -147, "PBEsol": -164, "RPBE": -157, "LAK": -126}, "K with the Fermi level 0.05 eV lower and higher, in r²SCAN": [-85, -197], "direction": "As calculated, with the current along the jump, the wind pushes it along the electrons' flow in each method, and their range is 26% of their mean. K's real sign may be the opposite, since this method often had the wrong sign against the few, uncertain measurements in transition metals.", "the size of its mean force at 10 MA/cm², in r²SCAN, eV/µm": 0.15, "the highest energy over the start, with no current, eV": {"r²SCAN": 5.35, "PBEsol": 5.24, "RPBE": 4.95}, "rates": {"about": "The common logarithm of (kT/h) exp(−E/kT), per second, for this jump once the vacancy is there, with the highest energy as E. The prefactor is assumed, so it may be a power of ten or two off. In our tests, larger cells changed such barriers by up to 7%, or by up to about 2.5 powers of ten at 105 °C.", "105 °C": {"r²SCAN": -58.4, "PBEsol": -56.9, "RPBE": -53.1}, "400 °C": {"r²SCAN": -26.9, "PBEsol": -26.1, "RPBE": -23.9}}}, "along the path, in r²SCAN": {"the atom's progress along the jump at each image, Å": [-0.03, 0.15, 0.41, 0.76, 1.13, 1.49, 1.85, 2.22, 2.58, 2.84, 3.02], "energy at each image, eV": [0.0, 0.35, 1.45, 3.3, 4.83, 5.35, 4.83, 3.3, 1.45, 0.35, 0.0], "K in each stretch between images, µΩ·cm": [68, -9, -382, -454, 202, 203, -454, -382, -9, 68], "its nearest atoms in r²SCAN, Å": {"at the start": ["2 Re at 2.58", "2 Re at 2.59", "4 Al at 2.67", "1 Re at 2.97", "2 Re at 2.99"], "at the top": ["2 Re at 2.40", "2 Al at 2.43"]}, "the whole defect's resistivity, µΩ·cm per at.%": {"by our script, with Ziman's formula, along the jump": {"at the start": 25.1, "at the middle image": 46.6}, "at the start, as a mean over directions": {"by that formula": 29.7, "by the program's own solver, in r²SCAN": 28.6}}}, "series": ["The electrons' wind on the host atoms in conductors for wiring"], "structures, in r²SCAN": {"crystal": {"primitive vectors, Å": [[-2.9847, 0.0, 0.0], [0.0, 2.9847, 0.0], [1.4924, -1.4924, -4.7823]], "atoms, Å": ["Al 0 0 0", "Re -1.4924 1.4924 -1.6189", "Re 0 0 -3.1634"], "supercell, in primitive vectors": [[3, 3, 0], [-3, 3, 0], [4, 1, 2]]}, "the jump's two sites, Å": [[-1.4924, 1.4924, -1.6189], [-4.4771, 1.4924, -1.6189]], "the atom and its nearest at the start, from its first site": ["Re 0.031 0 -0.034", "Re -1.517 -1.468 -1.484", "Re -1.516 1.468 -1.484", "Re 1.497 -1.505 -1.541", "Re 1.497 1.505 -1.54", "Al -1.543 -1.443 1.566", "Al -1.543 1.443 1.566", "Al 1.5 -1.491 1.624", "Al 1.5 1.491 1.624", "Re 2.997 0 -0.005", "Re 0.004 2.988 0.027", "Re 0.003 -2.988 0.027", "Al -0.007 0 -3.159", "Re -0.013 0 3.22", "Re 2.986 2.983 0.008", "Re 2.986 -2.983 0.008", "Re -2.985 -3.016 -0.035", "Re -2.985 3.016 -0.035"], "the atom and its nearest at the top, from its first site": ["Re -1.492 0 0.12", "Re -1.493 -1.554 -1.714", "Re -1.493 1.555 -1.714", "Al -1.493 -1.711 1.845", "Al -1.492 1.711 1.845", "Re -0.043 2.972 -0.006", "Re -0.043 -2.972 -0.006", "Re -2.942 2.972 -0.005", "Re -2.942 -2.972 -0.005", "Re -0.037 0 3.248", "Re -2.947 0 3.248", "Al 1.417 -1.448 1.558", "Al 1.417 1.448 1.558", "Al -4.402 -1.449 1.56", "Al -4.402 1.449 1.56", "Re -4.431 -1.44 -1.469", "Re -4.431 1.44 -1.469", "Re 1.446 -1.441 -1.469", "Re 1.446 1.441 -1.469", "Al 0.044 0 -3.21", "Al -3.029 0 -3.21"]}, "run_times": ["r²SCAN relaxation of the perfect crystal (3 atoms): 24 s on 8 vCPUs (AMD EPYC).", "r²SCAN relaxations and nudged elastic band in the DFT code (107 atoms): 5,999 s on 16 vCPUs (Intel Xeon 6975P-C).", "r²SCAN single points along a jump, with their models in local orbitals, in the DFT code (107 atoms): 1,526 s on 32 vCPUs (AMD EPYC).", "PBEsol stresses of the perfect crystal, for its volume, in the DFT code (3 atoms): 29 s on 8 vCPUs (AMD EPYC).", "PBEsol single points along a jump, with their models in local orbitals, in the DFT code (107 atoms): 1,769 s on 32 vCPUs (AMD EPYC 9755).", "RPBE stresses of the perfect crystal, for its volume, in the DFT code (3 atoms): 27 s on 8 vCPUs (AMD EPYC).", "RPBE single points along a jump, with their models in local orbitals, in the DFT code (107 atoms): 1,331 s on 32 vCPUs (AMD EPYC).", "LAK stresses of the perfect crystal, for its volume, in the DFT code (3 atoms): 47 s on 8 vCPUs (Intel Xeon).", "LAK single points along a jump, with their models in local orbitals, in the DFT code (107 atoms): 3,839 s on 32 vCPUs (Intel Xeon).", "r²SCAN residual resistivity in the DFT code (107 atoms): 537 s on 16 vCPUs (Intel Xeon)."]}